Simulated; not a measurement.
{"material": "amorphous SiO₂/largely crystalline HfO₂ with an oxide layer of 50% Be and 50% La, at 3.6×10¹⁴ cations/cm²", "family": "thinner and thicker dipole layers between amorphous silica and largely crystalline hafnia", "design": {"dopant": "La", "codopant": "Be", "share": 50, "cations": 4}, "added_cations_1e14_per_cm2": {"Be": 1.81, "La": 1.81}, "method": "Learned potentials made this structure. NEP89 quenched the two films, and PET-MAD relaxed them, and then, with every mass set to 25 u, melted the middle of the stack at 5000 K, held it at 3200 K for 4.5 ps, cooled it to 1400 K in 9 ps and then to 100 K, and relaxed it. r²SCAN at 500 eV (PAW, Γ point, dipole correction) then relaxed it for up to 12 steps, towards 0.12 eV/Å. Atoms tagged 0 stayed where the potentials put them, and those tagged 2 moved as one body. The undoped stacks' and crystalline oxides' values were calculated beforehand in the DFT code, with the same PAW files. A threshold shift is the vacuum step of a blank, which is the same stack with a layer of HfO₂, less this stack's. The blank's layer has as many cations as this one. What HSE06 adds to the blank is taken from a blank with eight. No cell was tested for whether bonds still join the silica to the hafnia.", "check_against_measurements": "At this dose the method failed its check. With La, Al and Y, mean shifts from the blank were 0.165 V off, where predicting no shift gives 0.166, though the three came out in the measured order. From the stack with no layer, which wasn't the check's zero, they were 0.05 V off. The measured values were interpolated or scaled from other doses, and the other elements and quantities are unchecked at this one. No measured shift was compared for Be. Measured with La alone, in other stacks: −55 mV for each 10¹⁴/cm² (Suarez-Segovia et al., IEEE Electron Device Letters), and −0.35 V from a cap of unknown dose (Sato et al., VLSI Symposium 2008).", "limits": "There is no silicon channel, gate metal or fixed charge, and the layer was put at the interface by hand. The potentials have no explicit long-range electrostatics. PET-MAD's energies favour large dipoles more than r²SCAN's do, so it probably exaggerates differences between layers. The slab's free faces can set its gap. The melt's height is fixed by an assumed volume for each oxide, which the added thickness mostly repeats.", "note": "This is one small glass. Its step scatters from glass to glass by 0.6 to 1.2 V, depending on the layer, so only the mean of many is a prediction. A state's shares are as the DFT code divides it among the atoms, and another division would give other shares.", "zero_of_the_shifts": "The blank only adds HfO₂ to HfO₂, which should shift nothing, yet its vacuum step lies 0.21 ± 0.05 V from that of the stack with no layer, for an unknown cause. So the zero of these shifts is unsure by about that much, and those from the blank were mostly more negative than the measured ones.", "threshold_shift_of_all_cells_V": {"mean": -0.301, "standard_error": 0.077, "cells": 127, "mean_from_the_stack_with_no_layer": -0.089}, "r2SCAN": {"vacuum_step_hafnia_less_silica_eV": -1.829, "slab_gap_eV": 3.224, "highest_filled_state_shares": {"O": 0.95, "Si": 0.04, "Hf": 0.0, "La": 0.0, "Be": 0.01}, "lowest_empty_state_shares": {"O": 0.4, "Si": 0.0, "Hf": 0.6, "La": 0.0, "Be": 0.0}, "threshold_shift_V": 1.137, "largest_force_left_eV_per_angstrom": 0.883, "dopants": {"Be": {"effective_coordination_number": 3.2, "oxygen_bond_angstrom": 1.598, "share_of_its_oxygens_on_Si": 0.86, "share_of_its_oxygens_on_Hf": 0.29}, "La": {"effective_coordination_number": 4.94, "oxygen_bond_angstrom": 2.388, "share_of_its_oxygens_on_Si": 0.7, "share_of_its_oxygens_on_Hf": 0.5}}, "Si_O_Si_bridges": 42, "oxygens_on_one_Si": 11, "O_O_bonds": 0}, "structure_from_the_learned_potentials": {"cell_angstrom": [10.5, 10.5, 28.0], "elements": "O Si O O Si O O O O O O O Si Si O O Si Si O O Si O O O O O O Si Si O Si Si O Si Si Si O Si O O O Si Si O O O O O Si Si O O Si Si O O O O O O Si O O O O Si O O O O Si O O O O Hf O O Hf O O O O O O O Hf O O O O O O Hf O O O O Hf O O O Hf Hf O O Hf Hf O O O O O O O O Hf O Hf O Hf Hf O Hf O Hf O Hf O Hf Hf O Hf O O Hf O Hf Hf O O Hf O Hf La Be La O O O O O Be", "tags": "111010100010011100000100100111111011000101011111000100100001010010110010122222112211112221212122112212111122211111121222122221212111212122211211111111111", "positions_angstrom": [[3.391, 4.548, 10.893], [2.045, 8.155, 12.234], [10.083, 1.595, 10.772], [10.174, 3.996, 5.453], [3.83, 4.406, 12.472], [6.128, 1.006, 5.93], [4.594, 2.396, 9.901], [4.032, 7.667, 8.554], [0.287, 7.834, 7.768], [8.171, 8.088, 8.118], [2.74, 3.918, 13.562], [9.475, 1.37, 5.844], [5.433, 10.312, 6.825], [3.364, 3.491, 9.624], [9.825, 8.645, 10.08], [8.773, 10.126, 12.026], [9.619, 8.668, 8.518], [2.504, 10.096, 7.086], [2.319, 4.42, 5.831], [2.261, 8.677, 6.284], [0.765, 8.012, 6.224], [7.068, 6.772, 10.266], [1.303, 0.606, 6.713], [10.314, 9.224, 5.613], [7.02, 5.834, 12.986], [5.412, 8.695, 6.507], [7.575, 3.194, 5.754], [1.155, 3.658, 13.77], [4.177, 10.184, 12.004], [4.922, 3.178, 12.443], [7.255, 7.031, 11.863], [8.718, 1.201, 11.552], [10.173, 4.119, 10.036], [4.936, 7.294, 7.25], [5.729, 5.951, 14.039], [0.534, 2.932, 10.732], [6.409, 2.52, 8.057], [6.594, 1.3, 9.118], [6.242, 6.45, 7.697], [1.889, 2.771, 9.826], [8.523, 5.543, 8.676], [9.692, 8.81, 11.668], [10.264, 0.127, 6.497], [7.545, 1.242, 10.323], [0.664, 3.357, 12.264], [3.275, 9.068, 12.808], [6.248, 8.174, 12.281], [5.576, 0.193, 12.673], [9.132, 2.937, 6.161], [0.816, 5.0, 6.085], [6.099, 10.469, 8.308], [2.354, 7.944, 10.62], [6.217, 2.586, 6.432], [9.75, 4.507, 8.55], [1.741, 6.81, 13.013], [9.269, 3.171, 7.765], [0.504, 5.069, 7.683], [4.152, 6.164, 6.373], [0.719, 6.55, 5.52], [4.437, 9.523, 10.495], [3.755, 4.588, 6.604], [4.464, 5.772, 13.038], [2.544, 9.824, 8.678], [3.454, 4.271, 8.168], [0.632, 9.02, 12.305], [7.463, 6.754, 8.69], [5.772, 4.683, 15.086], [8.19, 2.031, 12.779], [3.888, 0.28, 6.684], [4.923, 3.544, 6.105], [3.347, 8.725, 9.606], [9.679, 10.195, 7.96], [1.12, 2.735, 17.482], [2.791, 2.436, 20.527], [0.065, 2.428, 20.722], [4.195, 7.678, 21.017], [2.823, 0.679, 22.478], [8.075, 0.68, 22.479], [10.44, 4.09, 16.362], [3.989, 7.715, 18.803], [0.059, 5.924, 20.726], [8.069, 4.179, 22.493], [1.206, 9.715, 16.791], [9.211, 9.687, 16.819], [4.062, 2.405, 16.905], [3.832, 5.94, 16.79], [9.442, 4.175, 21.018], [2.819, 4.176, 22.488], [0.384, 0.673, 22.537], [1.514, 0.671, 18.766], [2.782, 5.922, 20.53], [6.503, 2.632, 16.694], [8.032, 5.922, 20.532], [8.052, 5.729, 18.342], [8.042, 2.438, 20.532], [0.066, 9.423, 20.719], [6.776, 0.767, 18.494], [1.453, 7.782, 18.412], [1.533, 2.427, 22.11], [8.072, 7.676, 22.483], [1.057, 5.413, 17.386], [5.63, 7.682, 22.547], [5.022, 7.675, 16.872], [0.098, 0.9, 17.309], [0.47, 4.997, 14.468], [8.979, 7.664, 18.643], [4.195, 4.179, 21.017], [6.784, 2.43, 22.114], [5.312, 9.427, 20.726], [0.187, 7.475, 15.175], [9.29, 0.745, 18.877], [6.02, 0.474, 15.269], [6.284, 6.232, 17.505], [3.742, 4.215, 18.805], [3.986, 9.519, 16.818], [0.38, 7.676, 22.542], [5.285, 4.299, 17.136], [5.635, 0.679, 22.54], [9.447, 7.674, 21.015], [5.628, 4.179, 22.546], [7.975, 9.576, 18.398], [4.201, 0.681, 21.014], [2.82, 7.675, 22.485], [6.779, 5.928, 22.118], [5.316, 2.431, 20.725], [7.88, 2.529, 18.314], [5.308, 5.93, 20.731], [2.631, 9.486, 18.343], [2.789, 9.426, 20.529], [2.601, 6.045, 18.376], [0.011, 8.051, 16.943], [0.69, 2.646, 14.923], [1.532, 9.423, 22.11], [6.49, 9.004, 17.267], [8.041, 9.426, 20.53], [2.778, 2.33, 18.45], [0.378, 4.174, 22.544], [9.452, 0.675, 21.012], [6.782, 9.427, 22.112], [4.022, 0.648, 18.872], [8.898, 5.388, 16.617], [1.528, 5.923, 22.114], [6.647, 4.131, 18.658], [5.319, 0.716, 17.082], [6.422, 2.466, 14.139], [0.8, 6.51, 14.169], [6.952, 9.343, 13.979], [9.216, 4.104, 18.919], [5.671, 7.344, 14.909], [8.802, 7.556, 12.207], [9.195, 2.366, 16.762], [3.347, 1.045, 11.82], [4.382, 2.066, 11.462]]}, "structure_after_r2SCAN": {"cell_angstrom": [10.5, 10.5, 28.0], "elements": "O Si O O Si O O O O O O O Si Si O O Si Si O O Si O O O O O O Si Si O Si Si O Si Si Si O Si O O O Si Si O O O O O Si Si O O Si Si O O O O O O Si O O O O Si O O O O Si O O O O Hf O O Hf O O O O O O O Hf O O O O O O Hf O O O O Hf O O O Hf Hf O O Hf Hf O O O O O O O O Hf O Hf O Hf Hf O Hf O Hf O Hf O Hf Hf O Hf O O Hf O Hf Hf O O Hf O Hf La Be La O O O O O Be", "tags": "111010100010011100000100100111111011000101011111000100100001010010110010122222112211112221212122112212111122211111121222122221212111212122211211111111111", "positions_angstrom": [[3.649, 4.416, 10.838], [2.212, 8.238, 12.23], [10.313, 1.584, 10.66], [10.174, 3.996, 5.453], [4.088, 4.451, 12.404], [6.128, 1.006, 5.93], [4.917, 2.259, 9.938], [4.032, 7.667, 8.554], [0.287, 7.834, 7.768], [8.171, 8.088, 8.118], [2.979, 4.041, 13.527], [9.475, 1.37, 5.844], [5.433, 10.312, 6.825], [3.602, 3.359, 9.596], [9.971, 8.689, 10.05], [8.989, 10.208, 11.951], [9.619, 8.668, 8.518], [2.504, 10.096, 7.086], [2.319, 4.42, 5.831], [2.261, 8.677, 6.284], [0.765, 8.012, 6.224], [7.114, 6.85, 10.26], [1.303, 0.606, 6.713], [10.314, 9.224, 5.613], [7.084, 6.142, 12.898], [5.412, 8.695, 6.507], [7.575, 3.194, 5.754], [1.427, 3.596, 13.691], [4.118, 10.408, 11.825], [5.29, 3.35, 12.541], [7.45, 7.295, 11.774], [8.9, 1.243, 11.347], [10.303, 4.103, 10.006], [4.936, 7.294, 7.25], [5.685, 6.455, 13.735], [0.746, 2.929, 10.643], [6.409, 2.52, 8.057], [6.594, 1.3, 9.118], [6.242, 6.45, 7.697], [2.088, 2.706, 9.748], [8.523, 5.543, 8.676], [9.887, 8.876, 11.625], [10.264, 0.127, 6.497], [7.791, 1.197, 10.112], [0.92, 3.326, 12.193], [3.398, 9.249, 12.742], [6.593, 8.576, 12.104], [5.592, 0.576, 12.192], [9.132, 2.937, 6.161], [0.816, 5.0, 6.085], [6.099, 10.469, 8.308], [2.446, 7.935, 10.637], [6.217, 2.586, 6.432], [9.75, 4.507, 8.55], [1.985, 6.913, 13.061], [9.269, 3.171, 7.765], [0.504, 5.069, 7.683], [4.152, 6.164, 6.373], [0.719, 6.55, 5.52], [4.387, 9.643, 10.4], [3.755, 4.588, 6.604], [4.537, 5.992, 12.704], [2.544, 9.824, 8.678], [3.454, 4.271, 8.168], [0.806, 9.097, 12.294], [7.463, 6.754, 8.69], [5.758, 5.296, 14.864], [8.313, 2.062, 12.576], [3.888, 0.28, 6.684], [4.923, 3.544, 6.105], [3.353, 8.732, 9.57], [9.679, 10.195, 7.96], [1.128, 3.646, 17.122], [2.923, 3.186, 19.98], [0.197, 3.178, 20.175], [4.327, 8.428, 20.47], [2.955, 1.429, 21.931], [8.207, 1.43, 21.931], [10.342, 4.954, 16.261], [4.091, 8.476, 18.278], [0.191, 6.674, 20.179], [8.201, 4.929, 21.946], [1.395, 10.246, 16.129], [9.404, 10.39, 16.2], [4.113, 3.182, 16.414], [3.817, 6.701, 16.32], [9.574, 4.925, 20.47], [2.951, 4.926, 21.941], [0.516, 1.423, 21.99], [1.619, 1.393, 17.955], [2.914, 6.672, 19.983], [6.563, 3.38, 16.366], [8.164, 6.672, 19.985], [8.028, 6.466, 17.868], [8.174, 3.188, 19.985], [0.197, 10.173, 20.171], [6.869, 1.415, 17.914], [1.572, 8.603, 18.016], [1.664, 3.177, 21.562], [8.204, 8.426, 21.936], [0.89, 6.433, 17.114], [5.762, 8.432, 22.0], [5.114, 8.407, 16.365], [0.301, 1.596, 16.385], [0.64, 4.97, 14.325], [9.103, 8.383, 18.069], [4.327, 4.929, 20.47], [6.916, 3.18, 21.567], [5.443, 10.177, 20.178], [0.111, 7.637, 14.843], [9.405, 1.494, 18.269], [6.301, 1.389, 14.77], [6.231, 6.969, 17.195], [3.793, 4.98, 18.321], [4.183, 10.286, 16.274], [0.512, 8.426, 21.995], [5.308, 5.02, 16.813], [5.767, 1.429, 21.993], [9.579, 8.424, 20.467], [5.76, 4.929, 21.999], [8.152, 10.318, 17.781], [4.333, 1.431, 20.466], [2.952, 8.426, 21.938], [6.911, 6.678, 21.57], [5.448, 3.181, 20.177], [8.008, 3.19, 17.826], [5.44, 6.68, 20.184], [2.762, 10.243, 17.752], [2.921, 10.176, 19.982], [2.661, 6.849, 17.916], [0.177, 8.649, 16.467], [1.064, 2.403, 14.728], [1.663, 10.173, 21.562], [6.743, 9.614, 16.558], [8.173, 10.176, 19.983], [2.819, 3.076, 17.925], [0.509, 4.924, 21.996], [9.584, 1.425, 20.465], [6.914, 10.178, 21.564], [4.113, 1.408, 18.345], [8.622, 5.932, 16.085], [1.66, 6.673, 21.566], [6.766, 4.843, 18.278], [5.4, 1.54, 16.503], [7.227, 3.463, 14.056], [0.901, 6.581, 14.03], [7.117, 10.072, 13.67], [9.365, 4.845, 18.317], [5.62, 7.912, 14.462], [9.034, 7.593, 12.124], [9.215, 3.093, 16.122], [3.38, 1.324, 11.854], [4.847, 1.981, 11.778]]}, "run_times": ["melt and quench of 2 cells with the learned potential PET-MAD, 64 runs (153 atoms): 1,815 to 4,744 s each on 4 vCPUs (AMD EPYC, Intel Xeon).", "r²SCAN relaxation, 127 runs (153 atoms): 96 to 649 s each on 16 vCPUs (AMD EPYC, Intel Xeon).", "HSE06 single point, 4 runs (153 atoms): 370 to 755 s each on 16 vCPUs (AMD EPYC, Intel Xeon)."]}